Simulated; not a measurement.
{"formula": "NiO2", "space_group": "P-3m1", "property": "Seebeck coefficient against doping and temperature", "of": {"carriers": "holes"}, "method": {"name": "Boltzmann equation at a constant relaxation time, on HSE06's bands with spin–orbit coupling, as our own script fitted them to its levels and r²SCAN's", "program": "The DFT code and BoltzTraP2 26.3.1"}, "notes": ["BoltzTraP2 interpolated the bands from 398 k-points that symmetry leaves distinct, and misses further points near the edges by about 1 meV.", "Each mass is that of one parabolic band with as many holes and the same conductivity or Seebeck coefficient.", "The values without an axis are for grains of all orientations side by side.", "While one sign of carrier conducts, the coefficient depends on how the relaxation time changes with energy, and not on its length. The second set of values has scattering in proportion to the density of states, which in doped crystals missed measurements by more, nearly always falling short, and sometimes had the wrong sign.", "Doping only moves the Fermi level in the static crystal's bands, which is crude at 10²¹ per cm³. Phonon drag and polarons are left out, and whether the crystal can be so doped or so heated isn't calculated.", "The remaining notes are on the crystal's structure and ground state.", "In a compound of low-spin Fe, Co or Ni without moments, the gap in r²SCAN+U+rVV10 can be too wide as well as too narrow."], "caution": "Some of these results are doubtful; see the notes after them.", "structure": {"cell": {"a": 2.77, "c": 4.35}, "sites": [["Ni", "1a", 0, 0, 0], ["O", "2d", "1/3", "2/3", 0.2171]], "relaxed_in": "r²SCAN+U+rVV10 (U = 2.4 eV on Ni)", "starting_structure": "a calculated one from the Materials Project"}, "values": {"net_doping_per_cm3": [1e+18, 1e+19, 1e+20, 1e+21], "seebeck_coefficient_microvolt_per_K": {"300 K": [732, 533, 335, 142], "600 K": [799, 600, 402, 207], "900 K": [841, 642, 444, 248]}, "seebeck_coefficient_with_scattering_by_density_of_states_microvolt_per_K": {"300 K": [714, 515, 318, 128], "600 K": [782, 584, 386, 191], "900 K": [824, 625, 427, 232]}, "seebeck_coefficient_by_axis_microvolt_per_K": {"a": {"300 K": [734, 536, 338, 144], "600 K": [802, 604, 406, 211], "900 K": [848, 649, 451, 256]}, "c": {"300 K": [728, 530, 332, 139], "600 K": [793, 595, 397, 201], "900 K": [830, 631, 433, 236]}}, "conductivity_over_relaxation_time_1e18_per_ohm_m_s": {"300 K": [0.015, 0.15, 1.5, 14], "600 K": [0.013, 0.13, 1.3, 13], "900 K": [0.013, 0.13, 1.3, 12]}, "conductivity_over_relaxation_time_by_axis_1e18_per_ohm_m_s": {"a": {"300 K": [0.013, 0.13, 1.3, 13], "600 K": [0.012, 0.12, 1.2, 12], "900 K": [0.012, 0.12, 1.2, 11]}, "c": {"300 K": [0.019, 0.19, 1.9, 17], "600 K": [0.016, 0.16, 1.6, 16], "900 K": [0.015, 0.15, 1.5, 14]}}, "fermi_level_below_the_valence_band_top_eV": {"300 K": [-0.17, -0.11, -0.04, 0.03], "600 K": [-0.37, -0.25, -0.13, 0.0], "900 K": [-0.6, -0.42, -0.24, -0.05]}, "conductivity_mass_in_electron_masses": {"300 K": [1.9, 1.9, 1.9, 2.0], "600 K": [2.1, 2.1, 2.1, 2.2], "900 K": [2.2, 2.2, 2.2, 2.3]}, "seebeck_mass_in_electron_masses": {"300 K": [6.3, 6.3, 6.2, 5.6], "600 K": [5.3, 5.3, 5.3, 5.1], "900 K": [4.9, 4.9, 4.9, 4.8]}, "highest_power_factor_over_relaxation_time_1e10_W_per_m_K2_s": {"300 K": 29, "600 K": 56, "900 K": 76}, "doping_at_that_power_factor_per_cm3": {"300 K": 7e+20, "600 K": 1e+21, "900 K": 1e+21}, "seebeck_coefficient_at_that_power_factor_microvolt_per_K": {"300 K": 170, "600 K": 207, "900 K": 248}, "gap_of_these_bands_eV": 2.49}, "ground_state": {"method": "r²SCAN+U+rVV10", "program": "dft", "energy_above_hull_meV_per_atom": 156, "magnetic_order": "none"}, "notes_on_the_results": {"notes": ["The bands are r²SCAN's, corrected by a fit to HSE06's own levels at 108 k-points. Near the edges the fit misses a point that is left out of it by about 12 meV, on average.", "The bands have a gap of 2.49 eV, against a gap of 1.30 eV in r²SCAN with spin–orbit coupling.", "Within 0.3 eV of their top, the valence bands have maxima at a point near k = (0.1, 0.1, 0) (one valley). Here k is in the reciprocal axes of the conventional cell. Valleys with a barrier of under 15 meV between them count as one.", "The highest power factor is sought among the dopings of 10¹⁷ to 10²¹ per cm³ that give the coefficient the carriers' own sign, and leave the Fermi level within 0.5 eV of the gap. At 600 and 900 K it is still rising at one of those limits."], "on_the_method": {"known_error": "In our only tests with gaps over 1 eV in r²SCAN, on three oxides and TiCoSb, whose gaps reach 2.2 eV, it fell short of all 14 measured coefficients, typically by a third."}}, "run_times": {"this_property": ["r²SCAN single point, 2 runs (3 atoms): 4 s (384 k-points) and 5 s (1,521 k-points) on 4 vCPUs (AMD EPYC).", "r²SCAN single point with band energies, 2 runs (3 atoms, 384 k-points): 4 s (bands at 31 k-points) and 5 s (bands at 256 k-points) on 4 vCPUs (AMD EPYC).", "r²SCAN+SOC single point with band energies, 5 runs (3 atoms, 384 k-points): from 7 s (bands at 40 k-points) to 10 s (bands at 229 k-points) on 4 vCPUs (AMD EPYC), summing to 42 s.", "Gaussian-process model of a hybrid's correction to the bands, 4 runs: 1 to 2 s each on 4 vCPUs (Intel Xeon), summing to 5 s.", "HSE06+SOC single point with band energies, 3 runs (3 atoms, 320 k-points, light settings): from 20 s (bands at 28 k-points) to 21 s (bands at 20 k-points) on 16 vCPUs (AMD EPYC), summing to 61 s.", "BoltzTraP2, band interpolation and Boltzmann transport (3 atoms, 6 bands, 398 irreducible k-points): 21 s on 4 vCPUs (Intel Xeon).", "BoltzTraP2, band interpolation and search for valleys (3 atoms, 6 bands, 398 irreducible k-points): 11 s on 4 vCPUs (Intel Xeon).", "Together these used 23 vCPU-minutes."]}}